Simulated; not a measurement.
{"step": "Si–H + HCl → Si–Cl + H₂", "site": "a dangling bond on Si, backed by three O", "place": "3.6 Å into the amorphous SiO₂ from interface 2, strained Si₀.₅Ge₀.₅(001) under SiO₂", "stack": "SiO₂ on strained Si₀.₅Ge₀.₅(001)", "series": ["a molecule that takes the H off one passivated site (at H113, a dangling bond on Si, backed by three O) in a stack of SiO₂ on strained Si₀.₅Ge₀.₅(001), by the molecule", "X–H + HCl → X–Cl + H₂ (X is the site's own atom), at the dangling bond that H113 leaves in a stack of SiO₂ on Si(001) (model 3), and in stacks of the same bonding, by the channel's share of Ge"], "model": "The clean cell has 208 atoms and is 10.9 × 10.9 Å in the plane. It repeats 18 Å of Si₀.₅Ge₀.₅ and 12 Å of amorphous SiO₂, with no vacuum. In the plane the Si₀.₅Ge₀.₅ has r²SCAN's lattice constant of Si (a = 5.444 Å). The alloy is ordered, but its atoms that bond to the film's anions are all Si, and so are those that bear H. Its band edges are those of a 16-atom cell, which in r²SCAN lay within 0.06 eV (about 10% of the gap) of the mean of six random 64-atom ones. The film is one small, fully bonded network of about 2.2 g/cm³, which stands in for the glass. The channel's atoms with one, two and three bonds to O number 2, 5 and 2 at interface 1, and 2, 5 and 0 at interface 2. The cell has the bonds of a model of SiO₂ on Si(001). That is one of 48 networks that were annealed by switching bonds under a model of springs, with six H atoms on chosen sorts of site. The learned potential PET-MAD relaxed the lowest, and r²SCAN chose among eight for a low energy, a clean gap, a small field in the channel and a usual density. The cell was aged until 47 anneals and pushes with PET-MAD proposed nothing that r²SCAN put 0.01 eV lower. r²SCAN then relaxed its atoms and its period. A real interface has many local structures, and this is only one. The disorder of so small a cell leaves a built-in field of about 0.5 V/nm in the film, in HSE06, which shifts its levels with depth.", "method": "Plane-wave PAW DFT in our DFT code, with waves that fade out about a cutoff of 510 eV and end at 561, the one k-point (¼, ¼, ¼) and 0.01 eV of Gaussian smearing. A model of springs sketched routes for this step, with its possible partners and the sides from which they meet. A learned potential followed those, and proposed 2 routes. The meta-GGA r²SCAN took a single point at each one's top, and relaxed the ends of each, with all atoms free in a fixed lattice. It ran a climbing-image nudged elastic band of five inner images on 1 of them. The screened hybrid HSE06 then relaxed that route's ends and band again. The values in the double range-separated hybrid HISS are single points on HSE06's structures. The values in r²SCAN+rVV10 and the GGA RPBE are single points on r²SCAN's structures. The periodic images of each stage's fitted dipole are removed by this study's own model of layered dielectrics. Every functional's start, top and end were solved with a search for lower electronic states. This is one step at one site of one model, and another mechanism can be lower. The energies have no vibrations, tunnelling or temperature.", "known_errors": "Against 10 measured activation energies of H₂'s reaction with dangling bonds and of the H's loss, with zero-point terms, HSE06 was 0.35 eV off on average (16% of their size). That missed our marks, but beat predicting no change between like cases. The others' mean misses were: HISS 0.36 eV (17%), r²SCAN 0.39 eV (18%). At the Si and Ge of a channel, its barriers counted from H₂ in the gas were on average 0.33 eV too low (21%), and its energies to free an H atom 0.48 eV too high (18%). Some of the measured barriers count from H₂ dissolved in the oxide, which could move that first error by 0.1 eV (6%) either way. Those are all in Si, SiGe, SiC or SiO₂, and no other material's, passivant's or step's energy was checked. In 162 cases drawn at random, a wider search from another seed found a top over 0.1 eV lower in r²SCAN for 11, by up to 1.05 eV (65% of its barrier). In 124 cases, VASP's r²SCAN barrier on the same structures differed by 0.01 eV on average (0.9%). A site alone was relaxed once from the clean stack's structure, with no search for lower forms. ", "notes": ["In r²SCAN another route's end, with the products placed otherwise, lies 0.11 eV under this one's, so the barrier from there is that much higher."], "conventions": "The reaction energy is the end's less the start's. Each is this route's own local minimum, with the reactants or the products side by side, and their lowest form can lie well under it. Atoms keep their numbers in the clean stack, but for added ones and the site's own H, which follow those, and z runs across the layers. Each near atom is given in one periodic image, so a bond may cross the cell's edge. An IAO charge is an atom's charge in our DFT code's intrinsic atomic orbitals.", "bonds_in_HSE06": {"broken": ["Si112–H209", "Cl210–H211"], "formed": ["Si112–Cl210", "H209–H211"]}, "barrier_eV": {"HSE06": 1.66, "HISS": 1.85, "r²SCAN": 1.57, "r²SCAN+rVV10": 1.57, "RPBE": 1.46}, "reverse_barrier_eV": {"HSE06": 2.06, "HISS": 2.24, "r²SCAN": 2.07, "r²SCAN+rVV10": 2.08, "RPBE": 1.86}, "reaction_energy_eV": {"HSE06": -0.39, "HISS": -0.39, "r²SCAN": -0.5, "r²SCAN+rVV10": -0.51, "RPBE": -0.39}, "eV over the neutral passivated site alone and HCl in the gas": {"start": {"HSE06": 0.11, "HISS": 0.06, "r²SCAN": -0.08, "r²SCAN+rVV10": -0.33, "RPBE": 0.48}, "top": {"HSE06": 1.78, "HISS": 1.91, "r²SCAN": 1.5, "r²SCAN+rVV10": 1.24, "RPBE": 1.94}, "end": {"HSE06": -0.28, "HISS": -0.33, "r²SCAN": -0.57, "r²SCAN+rVV10": -0.84, "RPBE": 0.08}}, "eV over the neutral passivated site alone and H₂ in the gas": {"start": {"HSE06": 0.78, "HISS": 0.74, "r²SCAN": 0.79, "r²SCAN+rVV10": 0.7, "RPBE": 1.04}, "top": {"HSE06": 2.44, "HISS": 2.59, "r²SCAN": 2.36, "r²SCAN+rVV10": 2.27, "RPBE": 2.5}, "end": {"HSE06": 0.39, "HISS": 0.35, "r²SCAN": 0.29, "r²SCAN+rVV10": 0.19, "RPBE": 0.64}}, "reaction_energy_between_the_separated_parts_eV": {"HSE06": -0.67, "HISS": -0.68, "r²SCAN": -0.87, "r²SCAN+rVV10": -1.03, "RPBE": -0.56}, "agreement_of_the_functionals": {"spread_of_the_barrier": "0.39 eV, or 23% of HSE06's barrier", "all_give_the_reaction_energy_one_sign": true}, "paths": {"HSE06": {"distance_along_it_angstrom": [0.0, 1.34, 2.48, 3.71, 5.09, 6.6, 8.0], "uncorrected_energy_eV": [0.0, 0.16, 0.19, 0.38, 1.67, -0.16, -0.39], "lengths_angstrom": {"Si112–H209": [1.46, 1.46, 1.46, 1.47, 1.64, 2.45, 2.83], "Si112–Cl210": [3.62, 3.61, 3.62, 3.56, 2.6, 2.05, 2.03], "H209–H211": [3.23, 2.25, 2.06, 1.45, 0.97, 0.74, 0.74], "Cl210–H211": [1.3, 1.28, 1.28, 1.29, 1.56, 2.36, 2.81]}}, "r²SCAN": {"distance_along_it_angstrom": [0.0, 1.27, 2.11, 3.4, 4.78, 6.35, 7.75], "uncorrected_energy_eV": [0.0, 0.19, 0.19, 0.37, 1.57, -0.26, -0.5], "lengths_angstrom": {"Si112–H209": [1.46, 1.46, 1.46, 1.47, 1.64, 2.5, 2.84], "Si112–Cl210": [3.65, 3.63, 3.69, 3.57, 2.63, 2.05, 2.04], "H209–H211": [3.27, 2.25, 1.93, 1.44, 0.96, 0.74, 0.74], "Cl210–H211": [1.31, 1.28, 1.28, 1.3, 1.58, 2.38, 2.83]}}}, "hydrogen's_vibrations_in_r²SCAN": {"moving_atoms_with_all_others_held": ["H209", "H211"], "harmonic_modes_per_cm": {"start": [485, 574, 821, 867, 2316, 2505], "top": ["577i", 639, 1017, 1095, 1574, 2005], "end": [294, 362, 370, 475, 603, 4461]}, "zero_point_energy_to_add_eV": {"barrier": {"H": -0.077, "D": -0.054}, "reverse_barrier": {"H": -0.015, "D": -0.01}, "reaction_energy": {"H": -0.062, "D": -0.044}}}, "rates": {"about": "Estimates as (kT/h) exp(−barrier/kT), with any zero-point term above, and with no entropy or tunnelling. They are for atoms that already lie as at that end, so the supply of a reactant isn't in them. A barrier under 0.15 eV has none, nor has a path with no top between its ends, or an end that is held or that lies over a dip. The isotope ratio is from the harmonic partition functions of the modes above. An error of 0.1 eV is a factor of 18 at 125 °C, and of 6 at 400 °C.", "forward at 125 °C": {"log10_per_second": {"HSE06": -7.1, "HISS": -9.5, "r²SCAN": -6.0, "r²SCAN+rVV10": -6.0, "RPBE": -4.6}, "spread_in_decades": 4.9, "rate_over_that_with_D_for_every_moving_H": 2.4}, "forward at 400 °C": {"log10_per_second": {"HSE06": 1.3, "HISS": -0.1, "r²SCAN": 2.0, "r²SCAN+rVV10": 2.0, "RPBE": 2.8}, "spread_in_decades": 2.9, "rate_over_that_with_D_for_every_moving_H": 1.9}, "reverse at 125 °C": {"log10_per_second": {"HSE06": -13.0, "HISS": -15.2, "r²SCAN": -13.1, "r²SCAN+rVV10": -13.2, "RPBE": -10.4}, "spread_in_decades": 4.8, "rate_over_that_with_D_for_every_moving_H": 2.1}, "reverse at 400 °C": {"log10_per_second": {"HSE06": -2.2, "HISS": -3.5, "r²SCAN": -2.2, "r²SCAN+rVV10": -2.3, "RPBE": -0.7}, "spread_in_decades": 2.8, "rate_over_that_with_D_for_every_moving_H": 2.1}}, "electrons_in_HSE06": {"gap of Si₀.₅Ge₀.₅, eV": 0.74, "start": {"iao_charges": {"H209": -0.17, "Cl210": -0.27, "H211": 0.24, "Si112": 1.58}}, "top": {"iao_charges": {"H209": -0.11, "Cl210": -0.39, "H211": 0.18, "Si112": 1.68}, "localised orbitals over the valence edge of Si₀.₅Ge₀.₅": [{"eV": -3.3, "spin": "both", "filling": 1.0, "largest_shares": {"Cl210": 0.25, "H209": 0.14, "H211": 0.06, "O151": 0.04}}]}, "end": {"iao_charges": {"H209": -0.01, "Cl210": -0.31, "H211": 0.01, "Si112": 1.68}}}, "ends_in_HSE06": {"start": [{"atom": "H209", "bonds_angstrom": {"Si112": 1.458}}, {"atom": "Cl210", "bonds_angstrom": {"H211": 1.304}}, {"atom": "H211", "bonds_angstrom": {"Cl210": 1.304}}, {"atom": "Si112", "bonds_angstrom": {"H209": 1.458, "O195": 1.616, "O199": 1.623, "O151": 1.64}, "bond_angles_degrees": [105.8, 107.4, 108.6, 109.2, 112.6, 113.4]}], "end": [{"atom": "H209", "bonds_angstrom": {"H211": 0.739}}, {"atom": "Cl210", "bonds_angstrom": {"Si112": 2.033}}, {"atom": "H211", "bonds_angstrom": {"H209": 0.739}}, {"atom": "Si112", "bonds_angstrom": {"O195": 1.606, "O199": 1.612, "O151": 1.627, "Cl210": 2.033}, "bond_angles_degrees": [106.6, 106.9, 109.8, 109.8, 109.9, 113.5]}]}, "near_atoms_in_HSE06_angstrom": {"start": {"H211": [-0.81, 1.24, -2.74], "H209": [-0.25, -0.33, 0.03], "Cl210": [0.0, 0.22, -2.63], "Si112": [-0.97, -1.54, 0.38], "O199": [-2.11, -1.13, 1.46], "O151": [0.1, -2.65, 0.94], "O178": [0.02, 2.55, 1.17], "O195": [-1.68, -2.23, -0.9], "O202": [2.25, 1.38, 1.64], "O143": [2.28, -2.13, -0.4], "O162": [-2.36, 2.59, 0.01], "Si130": [1.42, -3.32, 0.3], "Si133": [1.45, 2.76, 1.88], "O161": [1.96, -0.76, 3.19], "Si120": [3.02, 0.15, 2.37], "Si129": [-3.04, -0.24, 2.44], "H115": [-1.22, 3.34, -2.32], "O154": [-2.2, 0.23, 3.74], "H111": [-0.67, 2.16, 3.57], "Si121": [-2.45, -2.85, -2.16], "O145": [-2.46, -1.8, -3.37], "O114": [-1.57, 2.83, -3.06], "O158": [2.13, 2.47, -3.44], "O187": [1.26, 3.08, 3.46], "O205": [0.28, -2.67, 4.03], "Si1": [-1.27, 1.28, 4.57], "Si4": [1.35, -1.5, 4.51], "O206": [1.82, -1.7, -4.63], "O172": [1.54, 0.78, -5.49], "Si124": [-1.33, 3.34, -4.59], "O157": [0.14, 2.94, -5.13], "O192": [-2.45, -0.16, -5.39], "O177": [-2.45, 2.57, -5.44]}, "top, those over 0.1 Å from the start": {"H211": [0.0, 0.0, 0.0], "H209": [-0.04, -0.33, 0.92], "Cl210": [-0.23, 0.11, -1.54], "O199": [-2.19, -1.03, 1.29], "O195": [-1.71, -2.33, -0.87], "H115": [-1.2, 3.11, -2.35], "O154": [-2.09, 0.24, 3.63], "O145": [-2.35, -1.79, -3.37], "O114": [-1.72, 2.82, -3.1], "O172": [1.52, 0.73, -5.38]}, "end, those over 0.1 Å from the start": {"H211": [-0.08, 0.42, 1.86], "H209": [0.08, -0.15, 2.3], "Cl210": [-0.38, -0.08, -0.88], "Si112": [-1.13, -1.63, 0.21], "O199": [-2.15, -1.07, 1.33], "O151": [0.09, -2.51, 0.82], "O195": [-1.93, -2.57, -0.82], "O161": [2.1, -0.76, 3.24], "H115": [-1.2, 3.2, -2.35], "Si121": [-2.54, -2.98, -2.25], "O145": [-2.33, -1.83, -3.35], "O206": [1.81, -1.8, -4.6], "O172": [1.52, 0.68, -5.35], "O157": [0.11, 2.84, -5.14]}}, "run_times": ["r²SCAN relaxation in our DFT code (208 atoms): 57 s on 16 vCPUs (AMD EPYC).", "r²SCAN single point with a search for lower states in our DFT code, 5 runs (208 to 210 atoms): 113 to 199 s each on 16 vCPUs (AMD EPYC, AMD EPYC 9755, Intel Xeon 6975P-C).", "sketches of the reaction's routes from a model of springs: 4 s on 2 vCPUs (AMD EPYC).", "searches for saddles and their ends with a learned potential, and not DFT (210 atoms): 155 s on one shared H100.", "r²SCAN single point in our DFT code, 2 runs (210 atoms): 51 to 56 s each on 16 vCPUs (AMD EPYC, Intel Xeon 6975P-C).", "r²SCAN relaxation of a reaction's end in our DFT code, 5 runs (208 to 210 atoms): 74 to 169 s each on 16 vCPUs (AMD EPYC, AMD EPYC 9755, Intel Xeon 6975P-C).", "r²SCAN elastic band in our DFT code (210 atoms): 2,203 s on 16 vCPUs (AMD EPYC 9755).", "HSE06 relaxation in our DFT code (208 atoms): 292 s on 16 vCPUs (AMD EPYC).", "HSE06 single point with a search for lower states in our DFT code (208 atoms): 31 s on one H200.", "HSE06 relaxation of a reaction's end in our DFT code, 3 runs (208 to 210 atoms): 211 to 321 s each on 16 vCPUs (AMD EPYC).", "HSE06 elastic band in our DFT code (210 atoms): 2,425 s on 32 vCPUs (AMD EPYC).", "HSE06 single point with a search for lower states in our DFT code, 4 runs (208 to 210 atoms): 511 to 635 s each on 32 vCPUs (AMD EPYC, Intel Xeon).", "HISS single point with a search for lower states in our DFT code, 4 runs (208 to 210 atoms): 543 to 1,185 s each on 32 vCPUs (AMD EPYC, Intel Xeon).", "HISS single point with a search for lower states in our DFT code (208 atoms): 64 s on one H100.", "RPBE single point with a search for lower states in our DFT code, 5 runs (208 to 210 atoms): 84 to 126 s each on 16 vCPUs (AMD EPYC, AMD EPYC 9755, Intel Xeon 6975P-C).", "r²SCAN+rVV10 single point with a search for lower states in our DFT code, 5 runs (208 to 210 atoms): 103 to 188 s each on 16 vCPUs (AMD EPYC, AMD EPYC 9755, Intel Xeon 6975P-C).", "r²SCAN displacements of hydrogen in our DFT code, 3 runs (210 atoms): 319 to 502 s each on 16 vCPUs (AMD EPYC, AMD EPYC 9755, Intel Xeon 6975P-C)."]}